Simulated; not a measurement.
{"formula": "RbHC4O4Cl6", "space_group": "C2/c", "property": "band gap", "method": {"name": "HSE06, without phonons or spin–orbit coupling, but for the values that name the coupling", "program": "dft"}, "notes": ["HSE06's band edges were sought on its k-mesh, at points where the ground state's bands lie at or near their edges, and where its own levels pointed to a narrower gap. So a place that symmetry doesn't fix is usually taken from those bands, and is only rough.", "Coordinates of k are in the reciprocal axes of the conventional cell."], "values": {"band_gap_eV": 5.9, "gap_type": "indirect", "valence_top_at": "Γ", "conduction_bottom_at": "zone-boundary point k = (1, 0, 0)", "least_direct_gap_eV": 5.95, "least_direct_gap_at": "near k = (0.64, 0.03, −0.07)", "band_gap_with_spin_orbit_eV": 5.9}, "structure": {"cell": {"a": 20.363, "b": 6.638, "c": 8.985, "beta": 108.34}, "sites": [["Rb", "4e", 0, 0.3528, 0.25], ["H", "4a", 0, 0, 0], ["C", "8f", 0.0746, 0.1732, 0.6619], ["C", "8f", 0.1394, 0.1731, 0.8131], ["O", "8f", 0.0452, 0.0026, 0.6251], ["O", "8f", 0.0577, 0.3342, 0.5942], ["Cl", "8f", 0.1188, 0.3272, 0.9552], ["Cl", "8f", 0.162, 0.0721, 0.3922], ["Cl", "8f", 0.21, 0.2809, 0.7667]], "relaxed_in": "r²SCAN+rVV10", "starting_structure": "a calculated one from the Materials Cloud three-dimensional crystals database, as copied in the data set Massive Atomic Diversity"}, "ground_state": {"method": "r²SCAN+rVV10", "program": "dft", "energy_above_hull_meV_per_atom": 138, "band_gap_eV": 4.64, "magnetic_order": "none"}, "notes_on_the_results": {"notes": ["Spin–orbit coupling doesn't change the gap in r²SCAN on this structure, and so is taken not to change HSE06's."], "on_the_method": {"known_error": "In our tests on crystals other than halides to which it gave 4 to 6 eV, HSE06 missed 14 measured band gaps by 0.4 eV on average, nearly always too narrow, and 28 edges of absorption by as much, either way."}}, "run_times": {"this_property": ["HSE06 single point with band energies (32 atoms, 9 k-points, bands at 6 k-points): 32 s on 16 vCPUs (AMD EPYC).", "r²SCAN single point (32 atoms, 16 k-points): 16 s on 4 vCPUs (AMD EPYC).", "r²SCAN single point (32 atoms, 80 k-points): 15 s on 16 vCPUs (AMD EPYC).", "r²SCAN single point with band energies, 3 runs (32 atoms, 16 k-points): from 10 s (bands at 12 k-points) to 16 s (bands at 51 k-points) on 16 vCPUs (AMD EPYC), summing to 38 s.", "r²SCAN+SOC single point with band energies (32 atoms, 16 k-points, with a search for the band edges over many further k-points): 27 s on 16 vCPUs (AMD EPYC).", "Together these used 31 vCPU-minutes.", "Of these, the runs added for a study of the band edges with spin–orbit coupling (methods run: r²SCAN, r²SCAN+SOC) used 22 vCPU-minutes.", "A calculation may also rest on runs that weren't added for it."]}}